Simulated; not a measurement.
{"formula": "Pb9TiO11", "space_group": "P4", "property": "electronic permittivity and Born charges", "method": {"name": "HSE06 perturbation theory, with the ions held, on the structure from r²SCAN+rVV10", "program": "dft", "known_error": "In our tests of HSE06 on 19 crystals without moments, the electronic permittivity was typically 2% from the measured one, and at worst 35% too low."}, "notes": ["The indices and the reflectance, at normal incidence, hold well below the gap and above the vibrations, and the polarisability is by Clausius and Mossotti's relation. A single permittivity is a mean over directions, and the single index and the reflectance follow from the mean electronic permittivity. The principal indices are listed lowest first, and the birefringence is their spread.", "Tensors have x along a and y in the plane of a and b, and a Born tensor is that of the atom at its site's listed position, with a row for each direction of the field. An element's sites are numbered in the structure's order.", "The structure's stability wasn't tested in HSE06.", "The values leave out spin–orbit coupling.", "The remaining notes are on the crystal's structure and ground state.", "The gap in r²SCAN+rVV10 is typically 20 to 30% too narrow, by our tests.", "With spin–orbit coupling a gap in r²SCAN+rVV10 is usually too narrow, so it needn't be nearer the real one than the gap without."], "values": {"electronic_permittivity": 5.84, "refractive_index": 2.42, "principal_refractive_indices": [2.288, 2.479, 2.479], "birefringence": 0.191, "reflectance_below_the_gap": 0.172, "electronic_polarisability_Å3_per_formula_unit": 56.1, "electronic_permittivity_tensor": [[6.15, 0, 0], [0, 6.15, 0], [0, 0, 5.23]], "born_charges_e": [{"site": "Pb1", "mean": 2.96, "tensor": [[3.23, 0.01, 0], [-0.01, 3.23, 0], [0, 0, 2.43]]}, {"site": "Pb2", "mean": 3.11, "tensor": [[3.34, 0.01, -0.02], [0.01, 3.44, -0.01], [0.15, 0.06, 2.56]]}, {"site": "Pb3", "mean": 3.09, "tensor": [[3.67, -0.19, 0.01], [-0.18, 3.23, 0], [0.2, -0.06, 2.38]]}, {"site": "Ti", "mean": 4.58, "tensor": [[5.51, 0, 0], [0, 5.51, 0], [0, 0, 2.72]]}, {"site": "O1", "mean": -2.14, "tensor": [[-1.93, 0, 0], [0, -1.93, 0], [0, 0, -2.57]]}, {"site": "O2", "mean": -2.98, "tensor": [[-3.08, 0.08, 0], [-0.1, -3.37, 0], [0, 0, -2.5]]}, {"site": "O3", "mean": -2.99, "tensor": [[-3.25, -0.12, 0.18], [-0.03, -3.26, 0.04], [0.06, 0.01, -2.45]]}, {"site": "O4", "mean": -3.08, "tensor": [[-4.0, -0.44, -0.79], [-0.44, -3.35, -0.42], [-0.66, -0.35, -1.88]]}]}, "structure": {"cell": {"a": 8.959, "c": 4.741}, "sites": [["Pb", "1a", 0, 0, 0], ["Pb", "4d", 0.1017, 0.3027, 0.5137], ["Pb", "4d", 0.1969, 0.6032, 0.0178], ["Ti", "1b", 0.5, 0.5, 0.7783], ["O", "1b", 0.5, 0.5, 0.1445], ["O", "2c", 0, 0.5, 0.7655], ["O", "4d", 0.1035, 0.8015, 0.756], ["O", "4d", 0.3024, 0.4041, 0.7497]], "relaxed_in": "r²SCAN+rVV10", "starting_structure": "a calculated one from the Alexandria database"}, "ground_state": {"method": "r²SCAN+rVV10", "program": "dft", "energy_above_hull_meV_per_atom": 64, "magnetic_order": "none"}, "run_times": {"this_property": ["HSE06 single point (21 atoms, 12 k-points): 23 s on 16 vCPUs (AMD EPYC).", "HSE06 DFPT permittivity and Born charges with their ground state (21 atoms, 12 k-points, further k-points of its own for the field's response): 2.8 min on 16 vCPUs (AMD EPYC).", "Together these used 51 vCPU-minutes."]}}